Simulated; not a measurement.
{"formula": "Ni2GaAl3", "space_group": "P-4m2", "property": "optical response and colour of a metal", "method": {"name": "r²SCAN", "program": "dft", "known_error": "In our tests on 21 metals, its reflectance near 633 nm missed the measured one by 4 percentage points in the median, but by 19 to 28 in copper, TiN and AuAl₂, and in an earlier test by 38 in VN."}, "notes": ["The spectrum is that of independent particles, without local fields or spin–orbit coupling. The free electrons' damping isn't calculated, but taken as 0.1 eV. The transitions between bands are smeared by 0.1 eV, and their lifetimes, which would smooth peaks and dips, are left out.", "A reflectance is a flat surface's at normal incidence, and the colour is that of its mirror reflection in daylight. They and ε are means over polarisations. The film is free-standing and has that mean ε, and the sunlight is AM1.5G. The sphere is far smaller than the wavelength, and a value for a range is a mean over photon energy. The dip is the lowest clear local minimum from 390 to 750 nm, and its place is only rough.", "The lowest plasmon is taken as the first energy at which ε₁ rises through zero with an ε₂ under 2, or under 5 if that zero is sharp. The strongest peak of energy loss can lie far higher. Over 8 eV ε₁ often grazes zero, so the plasmon can be many eV wide, and another zero could have counted. Its energy hasn't been tested against measurement."], "values": {"unscreened_plasma_energy_of_free_electrons_eV": 7.83, "least_unscreened_plasma_energy_over_polarisations_eV": 7.51, "polarisation_of_plasmon_and_onset": "none, as they are those of the mean ε", "lowest_plasmon_eV": 16.51, "interband_onset_eV": null, "reflectance_percent": {"450 nm": 38, "550 nm": 50, "633 nm": 68, "650 nm": 72}, "permittivity_at_633_nm": {"ε1": -7.8, "ε2": 6.5}, "dip_in_reflectance": {"wavelength_nm": 470, "reflectance_percent": 36}, "interband_ε2": {"0.5 eV": 53, "0.75 eV": 33, "1 eV": 13, "1.25 eV": 6.6, "1.5 eV": 4.3, "2 eV": 6.0, "3 eV": 16, "5 eV": 5.9}, "plasmonic_quality_−ε1/ε2_at_633_nm": 1.2, "colour_CIELAB": {"L*": 77, "a*": 11, "b*": 14, "C*": 18}, "sunlight_absorbed_by_an_opaque_piece_percent": 26, "daylight_through_a_10_nm_film_percent": 48, "width_of_hyperbolic_range_eV": 0.0, "absorption_of_a_small_sphere_in_water_um2_per_um3": {"400 to 700 nm": 23, "700 to 1350 nm": 1.9}, "mean_interband_ε2_from_800_to_2500_nm": 19}, "structure": {"cell": {"a": 3.98, "c": 5.633}, "sites": [["Ni", "2g", 0, 0.5, 0.2509], ["Ga", "1a", 0, 0, 0], ["Al", "1b", 0.5, 0.5, 0], ["Al", "1c", 0.5, 0.5, 0.5], ["Al", "1d", 0, 0, 0.5]], "relaxed_in": "r²SCAN", "starting_structure": "a calculated one from the Open Quantum Materials Database"}, "ground_state": {"method": "r²SCAN", "program": "dft", "energy_above_hull_meV_per_atom": 110, "magnetic_order": "none"}, "notes_on_the_results": {"notes": ["The free electrons' plasma energy is 7.83 eV (8.0 across c and 7.5 along c). The mean ε₁ first rises through zero at 2.49 eV, but with an ε₂ of 7.8 that is too damped to count as a plasmon. The lowest zero that is sharp, or has little loss, is the plasmon at 16.51 eV.", "Up to 8 eV, the mean ε₂ of the transitions between bands has a local peak of 19 at 3.2 eV. It is already over 1 at 0.3 eV, the lowest energy that is looked at, so no onset is given. A clear window, in which it stays under 1 just above the plasmon, is looked for only where the plasmon lies under 5 eV.", "Between 0.5 and 5 eV, a small sphere of it in water absorbs with its most prominent peak at 2.29 eV, where its cross-section for each volume is 33 μm² per μm³ and ε is −3.0 + 7.2i. By 5 eV that cross-section has risen further, to 89. The sphere's plasmon needs ε₁ near −3.5 and a small ε₂."]}, "run_times": {"this_property": ["r²SCAN single point with independent-particle optics (6 atoms, 640 k-points, 320-point k-mesh for the optics, 69 bands, k·p interpolation between the k-points): 64 s on 4 vCPUs (Intel Xeon)."]}}